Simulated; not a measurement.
{"material": "amorphous Si₆₁H₁₆B₁₅O₈ at 2.380 g/cm³", "family": "covalent amorphous films", "design": {"base": "Si", "second": "O", "second_percent": 8, "third": "H", "third_percent": 16, "fourth": "B", "fourth_percent": 15, "packing": 104}, "nominal_atomic_percent": {"B": 15.0, "H": 16.0, "O": 8.0, "Si": 61.0}, "method": "One cell of this glass, which learned potentials quenched from the melt and DFT then relaxed. One cell's values scatter about the glass's. Springs hindered gas molecules from forming while it was hot, and O from bonding to C or H. The density is an input. So fast a quench leaves far more dangling bonds than a real film has, and the composition may really crystallise or unmix. VASP then calculated the cells in r²SCAN+rVV10 at one k-point, without spin. A cell counts as relaxed if no force is over 0.15 eV/Å. A learned potential proposes how the ions follow a strain or a field, and directions in which it slides are pinned. That can leave one cell's modulus a fifth too high. The moduli are Voigt's averages, an upper bound. Neighbours are counted within 0.4 Å of the sum of their covalent radii but not across four-membered rings, and their means are over the atoms other than hydrogen. The mean bond length averages each kind of bond's median, and leaves out bonds to hydrogen. The formation energy is from the elements' crystals and molecules, whose runs had their own cutoff and k-meshes, with no correction. The electrons' responses are plain r²SCAN's. The spectrum is of independent electrons on a finer mesh, with the empty bands raised by HSE06's shift. The index is at 633 nm, from ε∞ in a finite field, with that spectrum's dispersion. A defect's absorption can pull a cell's index below √ε∞.", "check_against_measurements": {"summary": "Against measurements on deposited films, at their measured densities, this method's mean error, and its root-mean-square error in a change, were: Young's modulus 15% high and 31% (9 cases, and 4 with no value); index 31% high and 76% (10 cases, and 7 with no value); dielectric constant κ 4% low and 23% (13 cases, and 1 with no value). Over amorphous materials of all sorts, they were 1% high and 2% for 50 bond lengths, and 1% high and 13% for 53 coordination numbers. The index did no better than predicting no change. No formation energy or thermal conductivity was compared.", "properties": {"Young's modulus": {"bar": "missed, with an error in a change of 31%, against a bar of 22% and 143% for predicting no change", "least_change_taken_as_resolved": "37%"}, "dielectric constant κ": {"bar": "missed, with an error in a change of 23%, against a bar of 15% and 40% for predicting no change", "least_change_taken_as_resolved": "27%"}, "mean bond length": {"bar": "missed, with an error in a change of 2.7% among films, against a bar of 2% and 22% for predicting no change", "least_change_taken_as_resolved": "4%"}, "mean coordination number": {"bar": "missed, with an error in a change of 13% (15% among films), against a bar of 10% and 69% for predicting no change", "least_change_taken_as_resolved": "17%"}}, "failed": {"refractive index": "an error in a change of 76%, against a bar of 3.5% and 18% for predicting no change"}}, "atoms_in_the_cell": {"B": 17, "H": 19, "O": 9, "Si": 70}, "density_g_per_cm3": 2.38, "youngs_modulus_gpa": 116.264, "mean_coordination": 4.073, "mean_bond_length_angstrom": 2.136, "formation_energy_ev_per_atom": -0.1, "pressure_gpa": 5.829, "bulk_modulus_gpa": 86.644, "shear_modulus_gpa": 45.545, "electronic_dielectric_constant": 11.688, "hse06_gap_between_levels_at_gamma_ev": 0.996, "failures": [], "structure_from_the_learned_potential": {"cubic_cell_side_angstrom": 11.729, "positions_angstrom": {"B": [[6.661, 6.925, 5.59], [7.159, 11.477, 2.475], [8.21, 7.283, 6.316], [5.469, 8.536, 9.659], [6.118, 8.318, 8.071], [6.851, 6.868, 7.338], [5.374, 7.456, 6.661], [1.755, 2.32, 0.804], [8.565, 8.921, 6.406], [1.493, 9.733, 11.001], [7.913, 8.142, 7.824], [5.358, 9.153, 6.652], [5.826, 8.369, 5.194], [1.961, 1.227, 11.224], [7.601, 8.356, 5.08], [2.459, 8.707, 6.529], [2.932, 9.319, 4.154]], "H": [[4.355, 9.773, 6.808], [0.521, 10.322, 10.526], [5.232, 8.365, 4.17], [2.477, 9.828, 10.298], [2.0, 0.069, 2.617], [0.686, 11.275, 4.515], [6.505, 5.95, 4.924], [11.615, 9.815, 3.312], [8.029, 9.12, 2.215], [0.61, 1.696, 3.53], [11.165, 8.569, 5.259], [4.491, 7.889, 9.962], [5.804, 0.035, 5.847], [2.621, 0.273, 11.504], [8.182, 11.45, 5.372], [3.735, 6.923, 4.243], [4.673, 11.108, 11.133], [6.055, 9.709, 0.613], [7.047, 11.49, 1.263]], "O": [[2.455, 9.039, 2.916], [2.458, 7.452, 7.29], [4.041, 10.756, 1.754], [3.625, 8.432, 0.603], [1.641, 10.105, 0.665], [3.84, 10.298, 4.351], [4.406, 0.903, 3.562], [2.483, 8.545, 5.199], [6.238, 10.67, 3.214]], "Si": [[0.505, 2.072, 6.459], [9.469, 5.841, 5.841], [9.115, 7.947, 9.337], [2.936, 9.618, 1.44], [0.628, 7.858, 10.916], [3.384, 4.236, 6.493], [8.285, 2.348, 6.784], [0.662, 6.688, 3.287], [4.695, 11.083, 3.192], [9.088, 5.899, 10.4], [4.113, 6.936, 1.088], [7.986, 6.26, 2.436], [8.933, 4.363, 7.529], [3.611, 11.602, 8.365], [9.309, 1.999, 1.97], [9.66, 6.269, 0.863], [5.0, 2.841, 9.696], [3.403, 3.295, 1.014], [10.961, 8.564, 2.877], [0.538, 3.825, 0.408], [2.947, 1.707, 9.58], [6.791, 5.064, 8.063], [0.4, 3.626, 4.767], [3.076, 6.388, 3.044], [0.065, 0.783, 10.748], [0.837, 6.661, 7.39], [11.534, 10.038, 7.981], [4.85, 0.879, 6.637], [7.117, 1.705, 2.924], [7.15, 2.962, 4.858], [11.302, 5.142, 1.968], [10.496, 0.074, 8.949], [10.372, 9.544, 6.072], [4.981, 10.466, 9.832], [5.605, 3.56, 6.516], [2.731, 3.499, 4.408], [9.201, 11.45, 2.773], [8.459, 4.706, 4.099], [6.852, 5.371, 10.7], [10.307, 3.601, 3.296], [10.196, 1.155, 6.899], [6.883, 11.459, 8.962], [5.593, 2.963, 1.694], [8.832, 9.377, 11.141], [6.432, 1.852, 8.123], [10.404, 4.402, 9.227], [0.024, 5.865, 5.374], [10.889, 0.196, 1.242], [1.985, 3.048, 7.964], [8.691, 11.58, 10.367], [3.558, 5.22, 11.384], [6.596, 8.717, 11.384], [3.437, 1.366, 4.835], [8.579, 1.954, 11.47], [0.89, 4.874, 8.793], [8.583, 8.326, 3.343], [1.544, 0.211, 5.534], [3.901, 6.336, 7.352], [10.619, 2.809, 10.824], [7.099, 9.971, 7.186], [11.354, 7.972, 8.852], [6.585, 3.184, 11.368], [4.221, 4.396, 2.96], [10.572, 8.377, 0.608], [6.398, 6.724, 0.843], [1.06, 1.134, 2.216], [1.932, 10.494, 7.301], [1.37, 5.627, 10.896], [4.766, 5.213, 9.381], [9.663, 11.488, 5.073]]}}, "structure_relaxed_by_dft": {"cubic_cell_side_angstrom": 11.729, "positions_angstrom": {"B": [[6.635, 7.018, 5.539], [7.14, 11.472, 2.533], [8.199, 7.259, 6.316], [5.509, 8.532, 9.673], [6.093, 8.322, 8.054], [6.831, 6.872, 7.318], [5.362, 7.444, 6.667], [1.8, 2.649, 1.156], [8.655, 8.865, 6.439], [1.634, 9.778, 10.983], [7.934, 8.092, 7.825], [5.291, 9.139, 6.669], [5.716, 8.417, 5.214], [2.077, 1.409, 11.443], [7.633, 8.469, 5.123], [2.484, 8.673, 6.533], [2.966, 9.253, 4.158]], "H": [[4.327, 9.808, 6.864], [0.72, 10.424, 10.472], [5.155, 8.366, 4.164], [2.653, 9.866, 10.326], [2.013, 0.129, 2.588], [0.684, 11.179, 4.572], [6.491, 6.088, 4.798], [11.658, 9.91, 3.303], [8.057, 9.233, 2.186], [0.532, 1.628, 3.639], [11.284, 8.648, 5.315], [4.464, 7.952, 9.928], [5.722, 11.679, 5.89], [2.677, 0.433, 0.074], [8.188, 11.46, 5.442], [3.667, 6.27, 4.097], [4.892, 11.213, 11.121], [6.052, 9.682, 0.628], [7.077, 11.377, 1.318]], "O": [[2.525, 8.954, 2.911], [2.465, 7.419, 7.316], [4.104, 10.701, 1.774], [3.67, 8.344, 0.63], [1.749, 10.14, 0.671], [3.788, 10.308, 4.368], [4.355, 0.896, 3.564], [2.557, 8.453, 5.205], [6.239, 10.669, 3.322]], "Si": [[0.503, 2.035, 6.503], [9.464, 5.831, 5.865], [9.117, 7.931, 9.351], [3.004, 9.561, 1.451], [0.716, 7.956, 10.907], [3.394, 4.228, 6.462], [8.295, 2.337, 6.681], [0.595, 6.764, 3.321], [4.693, 11.068, 3.23], [9.097, 5.898, 10.408], [4.115, 6.817, 1.064], [8.004, 6.376, 2.486], [8.965, 4.301, 7.535], [3.6, 11.556, 8.452], [9.211, 2.051, 2.002], [9.633, 6.386, 0.857], [5.111, 2.902, 9.576], [3.573, 2.765, 0.152], [10.975, 8.672, 2.868], [0.507, 4.004, 0.497], [2.991, 1.746, 9.593], [6.817, 5.041, 7.986], [0.308, 3.626, 4.858], [2.851, 6.124, 2.855], [0.136, 0.928, 10.863], [0.801, 6.675, 7.411], [11.572, 10.051, 8.056], [4.783, 0.837, 6.661], [6.982, 1.732, 2.846], [7.127, 3.0, 4.772], [11.193, 5.244, 2.031], [10.637, 0.13, 9.041], [10.439, 9.594, 6.106], [5.076, 10.482, 9.832], [5.612, 3.538, 6.462], [2.59, 3.406, 4.472], [9.187, 11.556, 2.838], [8.45, 4.758, 4.097], [6.878, 5.385, 10.736], [10.274, 3.617, 3.311], [10.199, 1.154, 6.976], [6.954, 11.446, 8.854], [5.379, 2.955, 1.62], [8.824, 9.376, 11.152], [6.459, 1.824, 8.012], [10.418, 4.385, 9.241], [0.013, 5.888, 5.397], [10.893, 0.205, 1.278], [1.973, 3.073, 7.984], [8.749, 11.572, 10.334], [3.561, 5.122, 11.284], [6.606, 8.676, 11.418], [3.396, 1.318, 4.864], [8.6, 1.965, 11.474], [0.879, 4.91, 8.807], [8.592, 8.48, 3.351], [1.538, 0.15, 5.574], [3.89, 6.323, 7.302], [10.643, 2.904, 10.933], [7.119, 9.919, 7.025], [11.348, 7.981, 8.89], [6.589, 3.193, 11.352], [3.218, 3.852, 2.339], [10.631, 8.452, 0.593], [6.404, 6.707, 0.897], [1.029, 1.192, 2.303], [1.949, 10.446, 7.32], [1.387, 5.695, 10.889], [4.795, 5.276, 9.319], [9.677, 11.526, 5.132]]}}, "run_times": ["melt and quenches on learned NEPs in LAMMPS, and an anneal on PET-MAD-S 1.6, 6 runs (110 to 115 atoms): 3,017 to 5,046 s each on 4 vCPUs (AMD EPYC, Intel Xeon).", "r²SCAN+rVV10 relaxation in VASP, 6 runs (110 to 115 atoms): 624 to 1,334 s each on 16 vCPUs (AMD EPYC, Intel Xeon).", "r²SCAN response to a field in VASP, with no result, 2 runs: 68 to 71 s each on 16 vCPUs (Intel Xeon).", "r²SCAN+rVV10 elastic constants in VASP, 6 runs (110 to 115 atoms): 814 to 2,216 s each on 16 vCPUs (Intel Xeon).", "HSE06 levels in VASP, 4 runs (111 to 115 atoms): 81 to 116 s each on 16 vCPUs (AMD EPYC, Intel Xeon).", "r²SCAN optical spectrum in VASP, 4 runs (111 to 115 atoms): 496 to 1,134 s each on 16 vCPUs (AMD EPYC, Intel Xeon).", "r²SCAN response to a field in VASP, 2 runs (111 to 115 atoms): 1,021 to 1,461 s each on 16 vCPUs (Intel Xeon).", "r²SCAN+rVV10 force constants in VASP, 2 runs (111 to 115 atoms): 413 to 813 s each on 16 vCPUs (AMD EPYC, Intel Xeon)."]}